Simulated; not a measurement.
{"formula": "Sr2TaN3", "space_group": "Cmc2_1", "property": "point defect", "of": {"defect": "La on Sr's site"}, "method": {"name": "r²SCAN supercell at one k-point, searched from several starting structures in PBEsol, corrected for its size, and set against HSE06's band edges", "program": "VASP 6.6.1, with our DFT code for the band edges and the permittivity, and pydefect 0.10.1 for the correction"}, "notes": ["Charges from +1 to −1 were calculated, in a supercell of 72 atoms whose images lie 11.2 Å apart. There, at one mean-value k-point, away from Γ, VASP relaxed eleven defect structures with PBEsol, and then, with r²SCAN, the best at each charge that the defect held. A relaxation stops, often at its first step in the second functional, once it is predicted to gain under 4 meV more in the first or 8 meV in the second, and that gain is counted. One that runs out of steps may have up to 50 meV left. The size correction (after Kumagai and Oba) uses a static permittivity of 9.3 to 12.9 by axis.", "The remaining notes are on the crystal's structure and ground state.", "The gap in r²SCAN is typically 20 to 30% too narrow, by our tests."], "caution": "Some of these results are doubtful; see the notes after them.", "structure": {"cell": {"a": 11.783, "b": 6.869, "c": 5.579}, "sites": [["Sr", "8b", 0.1612, 0.1703, 0], ["Ta", "4a", 0, 0.345, 0.4732], ["N", "4a", 0, 0.3933, 0.1271], ["N", "8b", 0.1366, 0.198, 0.5318]], "relaxed_in": "r²SCAN", "starting_structure": "a guess, made by putting other elements into another crystal's structure, and relaxing or resizing it with learned potentials"}, "values": {"host_band_gap_eV": 3.29, "stable_charges": [1, 0], "further_charges_may_be_stable": true, "transition_levels": [{"charges": "+1/0", "above_valence_band_eV": null, "below_conduction_band_eV": null}], "formation_energy_with_fermi_level_at_valence_band_top_eV": {"+1": -2.32, "0": null}, "formation_energy_with_fermi_level_in_mid_gap_eV": -0.68, "growth_for_these_energies": {"favours_the_defect": "most", "chemical_potentials_from_elements_at_0_K_eV": {"La": -0.59, "Sr": 0.0}, "in_equilibrium_with": ["elemental Sr", "solid La₃Ta₂N₆ from the Materials Project"]}}, "ground_state": {"method": "r²SCAN", "program": "our DFT code", "energy_above_hull_meV_per_atom": 0, "magnetic_order": "none"}, "notes_on_the_results": {"notes": ["Aligned by the mean electrostatic potential, HSE06's valence-band top lies 0.49 eV below r²SCAN's, and its conduction-band bottom 0.10 eV above r²SCAN's, whose gap is 2.69 eV with the supercell's settings. These values leave out spin–orbit coupling, which hardly changes the ground state's gap. Unless it is said below, a deep level stays put while those edges move, so its depth changes by that edge's shift.", "The level (+1/0) isn't settled: at a charge of 0, the search for a trapped electron found only one that has at most a quarter of its orbital on any one atom, and whose depth this method can't give. Such a carrier can still be a small polaron that one atom shares with its neighbours. By r²SCAN or r²SCAN+rVV10, with the self-interaction taken out, most that we examined had over two thirds of their orbital on seven atoms. Whatever that state's energy, the charges +1 and −1 cross 3.25 eV above the valence-band top and 0.03 eV below the conduction-band bottom, so the donor level is at least that deep. It isn't known whether the defect can turn negative.", "At a charge of +1, it has 5 N at 2.43 to 2.87 Å, where Sr had 5 N at 2.54 to 2.99 Å.", "Where La has a partly filled d or f shell, its levels are less sure, since r²SCAN misplaces such a shell. At a charge of −1 the extra electrons spread widely from each of the search's usual starting structures that settled in PBEsol, whose conduction band lies too low. So four distorted starting structures were relaxed again at a k-point where that band lies 0.42 eV higher. The lowest structure that kept those electrons localised was relaxed in r²SCAN at the usual k-point, and kept them there too.", "These further numbers aren't settled. A state at a charge of 0 isn't counted, since a carrier might trap itself more deeply. If it is counted, then by r²SCAN's own states, at +1, 0 and −1, the metastable (+1/0) lies 0.02 eV below the conduction-band bottom. A carrier in a wide orbital is counted from its band edge there, and moves with it from r²SCAN to HSE06. The energy of an electron in a wide orbital depends on the cell. At its one k-point, the perfect crystal's lowest empty level lies 0.29 eV above the conduction-band bottom. At a charge of 0 the search for a trapped electron found one that is bound by 0.35 eV, but only 22% of it lies on its leading atom. The distortion that traps the electron costs 0.38 eV, so that its light would peak at 2.55 eV.", "These numbers aren't settled, and are only for information. With the Fermi level at the valence-band top, the formation energy came out at 0.90 eV or less at a charge of 0. A bound isn't a run's energy, but that of the next charge with a weakly bound carrier added.", "With the Fermi level at the valence-band top, the formation energy is 4.18 eV at a charge of −1. By these runs that charge is never stable, and in a larger cell the defect may not keep it.", "N₂ is taken as no richer than at 1000 K and 1 bar, and all else is at 0 K. With the Fermi level less than 2.32 eV above the valence-band top its energy is below zero, so it would form until it had pushed the Fermi level back.", "Only the nearest neighbours are listed, so longer bonds may be left out. HSE06 often makes so wide a gap too narrow, by a few tenths of an eV or, in the widest, by over 2 eV, so levels may lie further from one edge or both than is given, and one just inside the true gap may be missed. The edges' error also passes into the formation energies of charged states, and of those with a shallow or localised carrier."], "on_the_method": {"known_error": "Twenty donors' levels were 0.15 eV from measured ones on average, but the seven deeper than 0.1 eV were 0.4 off and the worst 1.4; formation energies were 0.5 eV off for Schottky and Frenkel pairs, nearly all in halides, and a like calculation of neutral oxygen vacancies was 0.8 eV off."}}, "run_times": {"this_property": ["Our DFT code, r²SCAN single point (12 atoms, 48 k-points): 14 s on 4 vCPUs (Intel Xeon).", "Our DFT code, HSE06 single point (12 atoms, 48 k-points): 53 s on 16 vCPUs (Intel Xeon).", "Our DFT code, r²SCAN single point with band energies (12 atoms, 90 k-points, bands at 4 k-points): 20 s on 4 vCPUs (Intel Xeon).", "Our DFT code, r²SCAN DFPT Γ-point phonons, permittivity and Born charges with their ground state (12 atoms, 72 k-points, further k-points of its own for the field's response): 28 s on 16 vCPUs (AMD EPYC).", "pydefect, finite-size charge corrections, 19 runs: 2 to 4 s each on 4 vCPUs (AMD EPYC), summing to 55 s.", "Its runs, timed or not, include those on the perfect crystal, and any on an element, but not those behind its hull of competing phases."]}}